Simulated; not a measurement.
{"material": "amorphous Sn₆₉Ga₃₁ oxide", "nominal_atomic_percent": {"Ga": 10.9, "O": 64.85, "Sn": 24.25}, "how_its_cells_were_made": "The learned potential PET-MAD-S 1.6 cooled 6 melts of about 99 atoms (starting temperature 3200 to 3700 K) at 71 to 82 K/ps, with its pressure corrected to DFT's, to 45% of their starting temperature, and then to 300 K in a few ps. VASP, in r²SCAN+rVV10 without spin, then relaxed each glass's atoms and volume at 0 K. Springs kept the hot anions from pairing. So fast a quench leaves more disorder than a real glass has, and the composition may really crystallise or unmix.", "cells": 6, "density": {"method": "The volume that VASP's r²SCAN+rVV10 gave after the learned potential's quench.", "known_error": "It was 4% from the measured density (root mean square) in 45 oxide glasses and dense films.", "g_per_cm3": 6.25}, "thermal_conductivity": {"method": "Calculated by the harmonic theory of Allen and Feldman, in r²SCAN+rVV10 without spin, by our plane-wave PAW DFT code. That relaxed each cell's atoms again at its volume, to 0.003 eV/Å, and found its force constants by perturbation theory, at 500 eV and Γ. They were interpolated to 4×4×4 wavevectors, with the long-ranged forces of the Born charges. A mode's diffusivity sums its couplings to the others by the heat flux, and we gave that sum's delta function a Gaussian's standard deviation of 1.1 meV, which is four spacings of the lower half of the modes. The modes have Bose–Einstein statistics, and the structure is frozen at every temperature. Anharmonicity, the long free paths of sound waves, any electrons' heat and a film's interfaces are left out.", "known_error": "It usually reads low, and it failed its check on films. For about 55 bulk oxide glasses at room temperature, it gave a median 0.8 of the measured value, and 0.65 to 1.1 for eight in ten. About a quarter of those were measured as diffusivities, which we multiplied by our own heat capacities. For 19 oxide and nitride films the median was 0.8 too, but that range was 0.5 to 1.6, and it predicted the changes between one laboratory's films no better than assuming none. In–Zn and In–Ga–Zn oxides read 0.45 to 0.75, and no oxide of Hf or Zr could be checked. Other temperatures are nearly unchecked, and the cold values can be much lower still, as Si₃N₄'s was at 100 K.", "numerical_tests": "In tests on three to fourteen oxide cells each, other k-points, a higher cutoff or HSE06 moved the value at 300 K by under 2%. Twice the atoms moved Al₂O₃'s by 2%, and SiO₂'s by −1 ± 8%. VASP's force constants, with our own sum, agreed within 3% in two cells.", "cautions": ["Some of these results are doubtful; see the notes after them."], "at_300_k_w_per_m_k": 0.841, "its_standard_error_over_the_cells": 0.02, "by_cell_at_300_k_w_per_m_k": {"1": 0.779, "2": 0.802, "3": 0.863, "4": 0.816, "5": 0.892, "6": 0.892}, "thermal_diffusivity_at_300_k_mm2_per_s": 0.338, "by_temperature_w_per_m_k": {"100 K": 0.447, "150 K": 0.602, "200 K": 0.71, "250 K": 0.787, "300 K": 0.841, "400 K": 0.908, "500 K": 0.945, "600 K": 0.968}, "notes_on_the_results": {"cautions": ["In cell 2, some interpolated modes away from Γ are imaginary, and are left out."]}}, "minimum_thermal_conductivity": {"method": "Cahill and Pohl's formula, for comparison, with the speeds of sound from Voigt's averages of VASP's r²SCAN+rVV10 elastic constants. For those a learned potential proposed how the ions follow a strain.", "known_error": "For about 75 oxides and nitrides, the value at 300 K was a median 1.0 times the measured one, and 0.7 to 1.6 for eight in ten. Such cells' Young's moduli average about a fifth under the measured ones, so the speeds are probably a tenth low.", "longitudinal_and_transverse_speeds_km_per_s": [5.45, 2.82], "at_300_k_w_per_m_k": 1.0, "at_high_temperature_w_per_m_k": 1.2}, "thermodynamics": {"method": "Our harmonic sums over the same r²SCAN+rVV10 modes of our DFT code, at constant volume.", "known_error": "They weren't checked against measurements. They leave out anharmonicity, expansion, the glass transition and the configurational entropy.", "heat_capacity_j_per_g_k": {"100 K": 0.163, "150 K": 0.246, "200 K": 0.312, "250 K": 0.361, "300 K": 0.398, "400 K": 0.446, "500 K": 0.473, "600 K": 0.49}, "vibrational_entropy_at_300_k_j_per_k_and_mole_of_atoms": 19.3, "zero_point_energy_mev_per_atom": 69.8}, "vibrations": {"method": "Our sums over the same harmonic r²SCAN+rVV10 modes and Allen–Feldman diffusivities of our DFT code, with the cells pooled. A participation ratio is 1 where all atoms share a mode's energy equally.", "known_error": "They weren't checked against measurements. In four cells of various glasses, VASP's wavenumbers agreed within about 5 cm⁻¹ (root mean square). So small a cell describes the lowest band poorly, and overstates a localised mode's participation ratio.", "columns": ["per cent of the modes", "their mean diffusivity in mm²/s", "per cent of the conductivity at 300 K", "their mean participation ratio at Γ", "per cent of the infrared intensity at Γ, by the Born charges of every cell"], "by_wavenumber_per_cm": {"0 to 50": [1.3, 1.119, 5.5, 0.19, 0.2], "50 to 100": [6.5, 0.569, 14.5, 0.28, 1.0], "100 to 150": [9.7, 0.443, 16.5, 0.31, 1.5], "150 to 200": [9.8, 0.411, 15.1, 0.38, 3.9], "200 to 250": [9.5, 0.348, 11.9, 0.41, 5.6], "250 to 300": [8.4, 0.282, 8.1, 0.4, 8.2], "300 to 350": [6.8, 0.235, 5.2, 0.36, 7.6], "350 to 400": [5.2, 0.193, 3.1, 0.29, 8.1], "400 to 450": [5.5, 0.205, 3.2, 0.25, 10.1], "450 to 500": [6.1, 0.249, 4.0, 0.27, 12.3], "500 to 550": [6.2, 0.26, 3.9, 0.27, 12.8], "550 to 600": [5.7, 0.254, 3.2, 0.26, 10.0], "600 to 650": [4.8, 0.251, 2.4, 0.23, 6.5], "650 to 700": [4.7, 0.226, 1.9, 0.19, 4.9], "700 to 750": [4.2, 0.156, 1.0, 0.15, 3.4], "750 to 800": [4.0, 0.098, 0.6, 0.1, 2.7], "800 to 850": [1.3, 0.029, 0.0, 0.04, 0.9], "850 to 900": [0.4, 0.024, 0.0, 0.03, 0.2]}}, "dielectric_response": {"method": "Perturbation theory in r²SCAN+rVV10 by our DFT code, on a shifted 2×2×2 mesh, with the ions' part from the harmonic modes at Γ. One soft mode can dominate that part in a cell, so these are medians over every cell.", "known_error": "These weren't themselves checked against measurements. In 356 oxide cells both constants were a median 2% above those of a method in VASP, whose static constant erred by about 25% against measured oxides. That one was 1.6 to 1.8 times too high for five of nine films with much La or Zr, and only 0.4 to 0.6 of the four highest measured constants, those of Nb₂O₅, SrTa₂O₆, LaLuO₃ and a bismuth borate.", "electronic_dielectric_constant": 4.14, "static_dielectric_constant": 14.4, "mean_born_charges_e": {"Ga": 3.09, "O": -2.05, "Sn": 4.1}}, "run_times": ["r²SCAN+rVV10 relaxation, perturbation theory with a field and Allen–Feldman sums in our DFT code, 6 runs (97 to 102 atoms): 554 to 771 s each on 16 vCPUs (AMD EPYC)."]}